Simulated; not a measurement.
{"formula": "NiPt", "space_group": "P1", "property": "magnetic moments under pressure", "method": {"name": "r²SCAN, from cells of slightly less and more volume with the shape and atoms relaxed, at 0 K", "program": "dft", "known_error": "In our tests of r²SCAN on three strongly magnetic metals, the net moment's fall with pressure was within 12% of the measured one in two of them, but three times too small in YFe₂, and in 29 crystals whose d ln m/d ln V was 1 or more, another meta-GGA found no magnetic order in half, and typically differed by a factor of two in the rest."}, "notes": ["The values leave out spin–orbit coupling.", "The remaining notes are on the crystal's structure and ground state.", "r²SCAN can give a metal moments that are too large, or that the real one lacks, and can choose the wrong order."], "caution": "The crystal's structure or ground state is in some doubt; see the notes after the results.", "structure": {"cell": {"a": 4.612, "b": 5.961, "c": 6.472, "alpha": 111.17, "beta": 90.3, "gamma": 104.93}, "sites": [["Ni", "1a", 0, 0, 0], ["Ni", "1a", 0.0738, 0.7521, 0.581], ["Ni", "1a", 0.158, 0.5134, 0.1659], ["Ni", "1a", 0.321, 1.0031, 0.324], ["Ni", "1a", 0.4014, 0.7596, 0.9226], ["Ni", "1a", 0.5635, 0.2488, 0.0812], ["Pt", "1a", 0.2383, 0.2481, 0.7607], ["Pt", "1a", 0.4787, 0.5015, 0.4901], ["Pt", "1a", 0.6511, 0.9969, 0.6774], ["Pt", "1a", 0.742, 0.7582, 0.2444], ["Pt", "1a", 0.8336, 0.5117, 0.8364], ["Pt", "1a", 0.899, 0.2532, 0.3952]], "relaxed_in": "r²SCAN", "starting_structure": "a calculated one from the Alexandria database"}, "values": {"log_moment_slope_with_log_volume": 0.67, "hydrostatic_bulk_modulus_GPa": 219}, "ground_state": {"method": "r²SCAN", "program": "dft", "energy_above_hull_meV_per_atom": 54, "magnetic_order": "ferromagnetic"}, "notes_on_the_results": {"notes": ["With 2% less and more volume (steps of 0.02 in ln V), and the shape and atoms relaxed, in the same magnetic order, the pressure changes by +4.62 and −4.13 GPa, which is a bulk modulus of 219 GPa. Each 1% of volume changes a by 0.30%, b by 0.38% and c by 0.33%, and the angles too.", "The integral of the spin density's size, which is 0.72 μB per atom, changes by −1.36% when squeezed and by +1.34% when stretched, so d ln m/d ln V is 0.67. The net moment changes by −0.014 and +0.014 μB per formula unit.", "The remaining notes are on the crystal's structure and ground state.", "The crystal lies 54 meV per atom above another structure of this formula, one from the Materials Project in space group P4/mmm."]}, "run_times": {"this_property": ["r²SCAN relaxation in a fixed cell, 9 runs (12 atoms, 616 k-points, spin-polarised): from 3.7 min (3 steps) to 13 min (4 steps) on 16 vCPUs, summing to 66 min."]}}